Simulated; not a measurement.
{"guest": "F", "face": "Cu(110)", "about": "F in place of Cu, from the face inwards. That bears on whether it gathers at the face of a growing film of Cu, or is buried in it.", "method": "Plane-wave PAW DFT in VASP 6.6.1, with its usual datasets at 450 eV. rev-vdW-DF2 made the structures, from the proposals of the learned potential PET-MAD. RPBE, BEEF-vdW and r²SCAN+rVV10 are single points on those, with all lengths scaled to each one's own lattice. The face is an ideal one, in a small cell with no other defect, and energies are electronic unless they say otherwise. The slab is Cu54, 10.1 Å thick with its lowest 18 atoms held, in a cell of 0.55 nm² by 23.7 Å. Its k-mesh is 3×3 for structures and 7×7 for energies, which are extrapolated from a Gaussian smearing of 0.2 eV, and have a dipole correction. The slab's runs have no spin, and each state was tested for a magnet from one start in rev-vdW-DF2. Against rev-vdW-DF2's, lengths are +2.0% in RPBE, +1.6% in BEEF-vdW, -1.0% in r²SCAN+rVV10. The guest is counted from HF less ½ H2, in the gas, and the atom that it replaces from solid Cu.", "search": "One Cu atom was replaced in each of 4 of its planes. At each site, PET-MAD relaxed 32 starts up to 1.5 Å off the site, and DFT the lowest one or two that stayed within 2.4 Å of it and left the other atoms on theirs. Any structure in which whole planes of the film had slid was set aside, even if lower, since these values are for the unfaulted film. The guest may be lower between the atoms, on top of the face, or where a neighbour has filled the site, none of which is sought here, and nor is any barrier.", "known_errors": ["Our check against measurements, mostly quoted ones, had only lone atoms in pure metals, with no halogen and only two on a lattice site. It added the interstitials' zero-point energies. For the deepest H's energy against the enthalpy of solution in the bulk, in 14 cases (H), rev-vdW-DF2 was off by a mean 0.11 eV (24% of their mean size), and by 21% in the changes between them, which met our mark. The first figure is 42% in RPBE, 52% in BEEF-vdW and 23% in r²SCAN+rVV10. For the face's state against the deepest, beside the enthalpy of segregation, in 15 cases (C, S, Si and H), rev-vdW-DF2 was off by a mean 0.29 eV (23% of their mean size), and by 56% in the changes between them, which missed our mark. The first figure is 25% in RPBE, 25% in BEEF-vdW and 30% in r²SCAN+rVV10. Those on a lattice site were off by 0.70 eV (50%) and 0.75 eV (79%), against measurements that we had marked beforehand as weak.", "In random samples, the differences between a case's states and tops moved by a mean 0.01 eV (1% of their mean size) and at most 0.10 eV, in 174 cases, with two more k-points each way in rev-vdW-DF2. Lone atoms' formation energies then moved by a mean 0.01 eV (1% of their mean size) and at most 0.14 eV, in 171 cases. The Bader charges' grid wasn't tested.", "Our DFT code, a second code with its own datasets, differed on the energies between states and tops by a mean 0.02 eV (1% of their mean size) and at most 0.14 eV, in 122 cases, and in r²SCAN+rVV10 by a mean 0.02 eV (1% of their mean size) and at most 0.15 eV, in 122 cases. It didn't repeat the formation energies.", "On lattice sites, a larger slab moved those differences in rev-vdW-DF2 by a mean 0.11 eV (13% of their mean size) and at most 0.53 eV, in 18 cases, and the formation energies by a mean 0.09 eV (5% of their mean size) and at most 0.59 eV, in 20 cases.", "Between the atoms, a larger slab moved those differences in rev-vdW-DF2 by a mean 0.08 eV (4% of their mean size) and at most 0.37 eV, in 9 cases, and the formation energies by a mean 0.05 eV (4% of their mean size) and at most 0.20 eV, in 9 cases.", "With three times the starts, on the same potential, 1 of 119 states and 1 of 15 tops were new or over 0.05 eV lower."], "sites": [{"site_under_the_outermost_atoms_Å": 0.0, "outcome": "No minimum was found with the guest on that site. DFT's starts ended 3 with the guest over 2.4 Å from the site."}, {"site_under_the_outermost_atoms_Å": 1.2, "the_guest_lies": "beside or over the vacancy, rather than in it", "formation_energy_eV": {"rev-vdW-DF2": 0.31, "RPBE": 0.5, "BEEF-vdW": 0.21, "r²SCAN+rVV10": 0.17, "range": "0.33 eV, 111% of their mean size", "signs": "agree"}, "energy_over_that_at_3.7_Å_eV": {"rev-vdW-DF2": -1.53, "RPBE": -1.58, "BEEF-vdW": -1.49, "r²SCAN+rVV10": -1.69, "range": "0.20 eV, 13% of their mean size", "signs": "agree"}, "in_rev-vdW-DF2": {"move_off_the_site_Å": 2.01, "height_over_the_clean_face's_outermost_atoms_Å": 0.83, "nearest_neighbours_Å": {"Cu": [2.07, 2.14, 2.3]}, "bader_charge_e": -0.73, "largest_move_of_a_film_atom_Å": 0.23, "it_and_its_neighbours_Å": "F 0.00 0.00 0.83; Cu 0.99 1.61 0.00; Cu 1.78 -0.84 -0.02; Cu -2.09 0.37 -0.04"}}, {"site_under_the_outermost_atoms_Å": 2.5, "the_guest_lies": "in the site", "formation_energy_eV": {"rev-vdW-DF2": 1.73, "RPBE": 2.0, "BEEF-vdW": 1.59, "r²SCAN+rVV10": 1.75, "range": "0.41 eV, 23% of their mean size", "signs": "agree"}, "energy_over_that_at_3.7_Å_eV": {"rev-vdW-DF2": -0.11, "RPBE": -0.08, "BEEF-vdW": -0.11, "r²SCAN+rVV10": -0.11, "range": "0.03 eV, 29% of their mean size", "signs": "agree"}, "in_rev-vdW-DF2": {"move_off_the_site_Å": 0.35, "height_over_the_clean_face's_outermost_atoms_Å": -2.82, "nearest_neighbours_Å": {"Cu": [2.24, 2.41, 2.42, 2.43, 2.44, 2.56, 2.58]}, "bader_charge_e": -0.73, "largest_move_of_a_film_atom_Å": 0.07, "it_and_its_neighbours_Å": "F 0.00 0.00 -2.82; Cu 0.01 0.01 -5.06; Cu -1.29 -1.82 -3.74; Cu -2.15 0.62 -3.74; Cu 2.16 -0.60 -3.75; Cu 1.30 1.84 -3.74; Cu 0.86 -2.39 -2.46; Cu -0.84 2.41 -2.46"}}, {"site_under_the_outermost_atoms_Å": 3.7, "the_guest_lies": "in the site", "formation_energy_eV": {"rev-vdW-DF2": 1.84, "RPBE": 2.08, "BEEF-vdW": 1.7, "r²SCAN+rVV10": 1.86, "range": "0.38 eV, 20% of their mean size", "signs": "agree"}, "in_rev-vdW-DF2": {"move_off_the_site_Å": 0.48, "height_over_the_clean_face's_outermost_atoms_Å": -3.26, "nearest_neighbours_Å": {"Cu": [2.29, 2.36, 2.36, 2.36, 2.37, 2.6, 2.62]}, "bader_charge_e": -0.73, "largest_move_of_a_film_atom_Å": 0.19, "it_and_its_neighbours_Å": "F 0.00 0.00 -3.26; Cu 0.00 0.01 -0.97; Cu -1.29 -1.82 -2.47; Cu 2.14 -0.61 -2.47; Cu 1.28 1.83 -2.47; Cu -2.15 0.63 -2.47; Cu 0.85 -2.41 -3.75; Cu -0.86 2.42 -3.75"}}], "run_times": ["rev-vdW-DF2 single points on a crystal at several volumes in VASP (1 atoms): 406 s on 16 vCPUs (AMD EPYC).", "RPBE single points on a crystal at several volumes in VASP (1 atoms): 24 s on 16 vCPUs (AMD EPYC).", "BEEF-vdW single points on a crystal at several volumes in VASP (1 atoms): 333 s on 16 vCPUs (AMD EPYC).", "r²SCAN+rVV10 single points on a crystal at several volumes in VASP (1 atoms): 81 s on 16 vCPUs (AMD EPYC).", "a search with the learned potential PET-MAD, 5 runs (54 atoms): 47 to 73 s each on 16 vCPUs (AMD EPYC, Intel Xeon).", "rev-vdW-DF2 relaxation of a slab in VASP, with the learned potential PET-MAD choosing the steps, 11 runs (54 atoms): 456 to 3,157 s each on 16 vCPUs (AMD EPYC, Intel Xeon).", "rev-vdW-DF2 single point on a slab in VASP, with Bader's charges by critic2, 5 runs (54 atoms): 827 to 1,546 s each on 16 vCPUs (AMD EPYC).", "RPBE, BEEF-vdW and r²SCAN+rVV10 single points on a slab in VASP, 4 runs (54 atoms): 4,785 to 11,090 s each on 16 vCPUs (AMD EPYC, Intel Xeon).", "rev-vdW-DF2 test for spin in VASP, 4 runs (54 atoms): 1,000 to 1,450 s each on 16 vCPUs (AMD EPYC).", "rev-vdW-DF2 relaxation of a molecule, and its single points in four functionals, in VASP, 2 runs (2 atoms): 132 to 278 s each on 16 vCPUs (AMD EPYC, Intel Xeon)."]}